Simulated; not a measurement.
{"title": "Diffusion of Sn through OsAl, by Os vacancies", "series": ["Guests in OsAl, on the Os site", "Sn in intermetallic compounds, on a host atom's site"], "method": "Plane-wave PAW DFT in our DFT code, in a neutral periodic cell of the ideal crystal, of fixed size, at 0 K, with no zero-point energy or spin–orbit coupling. The learned potential PET-MAD-S 1.6 proposed starting structures, and gives none of the values. r²SCAN relaxed them with quicker settings: a 2×2×2 k-mesh, a smearing of 0.2 eV, coarser grids, larger cores for a host's late metals, and plane waves that fade out around 390 eV. r²SCAN's energies are single points at those structures, on a 5×5×5 mesh (interpolated from a coarser one) with that cutoff at 570 eV and a search for lower electronic and magnetic states, and are extrapolated from a smearing of 0.1 eV to none. PBEsol, RPBE and optB86b-vdW gave single points on the coarse mesh, with spin only where r²SCAN has moments and with those structures stretched to each one's own lattice, and take r²SCAN's correction for the mesh.", "search": "The potential found 8 forms and tried 40 paths between them. r²SCAN then made 8 relaxations, screened the saddles that could matter by single points, and made 4 climbing-image elastic bands, from bent starts. No saddle's vibrations were calculated. The search allows one vacancy, within 5.4 Å of the guest, and at most one host atom on a wrong site, so it leaves out clusters of vacancies. This is diffusion through the perfect lattice, while in a real film grain boundaries are often much faster.", "definitions": "The migration barrier is the highest saddle of the lowest path found on which the guest can travel without end, over the defect's lowest form. The pair has to travel as a whole, so the vacancy must also get round the guest, or leave it and come back. A binding energy is positive where the two attract. The activation energies are the highest saddle over the lone guest on its site, with and without the cost of making the vacancy, and hold at low temperature while few guests are paired. But where a vacancy costs less than the binding energy, most guests on these sites are paired in equilibrium, so the one with equilibrium vacancies counts from the pair, and equals the migration barrier. Clusters aren't allowed for. A guest that prefers another sort of site has to pay that difference too. A removed host atom goes to a reservoir at either of two limits. Each is where the host meets that pure element (hexagonal close-packed Os; face-centred cubic Al) or, if that comes first, where the other element's vacancies cost nothing. Each method has its own limits, which are named as in r²SCAN. These are outer bounds, which ignore antisites, the host's other compounds and any that the guest would form. A relaxation volume is by how much the defect would swell a free crystal, and directions are on the conventional cell's three axes.", "known_errors": "Against measurements, the main method's activation energies with equilibrium vacancies, taken at a pure element's chemical potential or midway between the two and not at these records' narrower limits, were 51% off on average (2.25 eV, and at worst 101% too high, for Mo in MoSi₂) for 10 cases in TiC, ZrC, NbC, NiAl, MoSi₂, TiSi₂, CoSi₂ and TiN, and 9 were too high. That misses our mark for the values. The other functionals erred alike. The cell's size and the search's limits explain a part. The rest, which wasn't tested, is probably that real samples are off stoichiometry, and diffuse by clusters of defects or along boundaries. So diffusion in a real film may be many decades faster. The barrier wasn't checked apart from the other terms. In tests, a final mesh 1.6 times as dense moved 9 barriers by 0.01 eV on average (0.4% of their size, and 0.03 eV at most), and 21 vacancies' formation energies by 0.03 eV on average (1.4% of their size, and 0.13 eV at most). Cells of twice the size moved 14 barriers by 0.09 eV on average (3.0% of their size, and 0.39 eV at most), and 12 vacancies' formation energies by 0.07 eV on average (2.3% of their size, and 0.29 eV at most). VASP in our DFT code's place moved 7 barriers by 0.01 eV on average (0.3% of their size, and 0.02 eV at most), and 4 vacancies' formation energies by 0.01 eV on average (0.3% of their size, and 0.02 eV at most). The search can miss a lower path or form. Of 53 routes that a test searched again, twice as hard and with other potentials, 4 ended with a saddle or a resting form over 0.1 eV lower, and 2 with one that much higher, by up to 23% of the barrier. Binding energies are less sure in proportion. The denser mesh moved 7 of them by 0.03 eV on average (9% of their size, and 0.06 eV at most), and the larger cells moved 10 by 0.04 eV (10%, and 0.14 eV at most).", "doubts": ["Some of these results are doubtful; see the notes after them."], "host": {"name": "OsAl", "structure": "CsCl type", "space_group": "Pm-3m (221)", "r²SCAN lattice constants, Å": [2.998, 2.998, 2.998], "r²SCAN bulk modulus, GPa": 253, "supercell": "108 sites, at least 12.72 Å from their images", "formation energy, eV per atom": {"r²SCAN": -0.44, "PBEsol": -0.35, "RPBE": -0.36, "optB86b-vdW": -0.37}, "r²SCAN mean Bader charges, e": {"Os": -2.29, "Al": 2.29}, "r²SCAN chemical potentials, in eV from the pure elements'": {"Os-rich": {"Os": 0.0, "Al": -0.89}, "Al-rich": {"Os": -0.89, "Al": 0.0}}}, "values": {"migration barrier, eV": {"r²SCAN": 3.13, "PBEsol": 3.19, "RPBE": 2.93, "optB86b-vdW": 2.99}, "vacancy's formation energy, eV": {"against pure Os": {"r²SCAN": 1.46, "PBEsol": 1.39, "RPBE": 1.25, "optB86b-vdW": 1.36}, "Os-rich": {"r²SCAN": 1.46, "PBEsol": 1.39, "RPBE": 1.25, "optB86b-vdW": 1.36}, "Al-rich": {"r²SCAN": 0.57, "PBEsol": 0.69, "RPBE": 0.53, "optB86b-vdW": 0.63}}, "activation energy with equilibrium vacancies, eV": {"Os-rich": {"r²SCAN": 4.32, "PBEsol": 4.34, "RPBE": 3.94, "optB86b-vdW": 4.13}, "Al-rich": {"r²SCAN": 3.43, "PBEsol": 3.64, "RPBE": 3.21, "optB86b-vdW": 3.39}}, "binding energy of the lowest pair, eV": {"r²SCAN": 0.27, "PBEsol": 0.24, "RPBE": 0.24, "optB86b-vdW": 0.23}, "activation energy at a fixed concentration of vacancies, eV": {"r²SCAN": 2.86, "PBEsol": 2.95, "RPBE": 2.69, "optB86b-vdW": 2.76}, "r²SCAN binding energy of a pair 5.19 Å apart, partly with the quicker settings, eV": 0.14, "the path's highest hop that moves the guest": {"in which": "an atom of Al moves 2.59 Å and the guest moves 2.38 Å", "its top over the lowest pair, eV": {"r²SCAN": 1.73, "PBEsol": 1.57, "RPBE": 1.47, "optB86b-vdW": 1.5}}, "directions": "That barrier is for travel in all three dimensions.", "agreement": "r²SCAN, PBEsol, RPBE and optB86b-vdW put the migration barrier from 2.93 to 3.19 eV, a spread of 8% of r²SCAN's value."}, "rates": {"about": "Each is log₁₀ of a rate in s⁻¹, as ν exp(−E/kT) with that functional's energy. ν is 3 THz, the frequency in a sine-shaped well of the limiting hop's r²SCAN height, length and mass. That leaves out the entropy and the number of equivalent hops, which can add two or more decades, and an error of 0.1 eV is 0.75 decades at 400 °C.", "one pair's passages over the highest saddle": {"100 °C": {"r²SCAN": -29.8, "PBEsol": -30.6, "RPBE": -27.1, "optB86b-vdW": -28.0}, "400 °C": {"r²SCAN": -10.9, "PBEsol": -11.4, "RPBE": -9.5, "optB86b-vdW": -9.9}, "800 °C": {"r²SCAN": -2.2, "PBEsol": -2.5, "RPBE": -1.3, "optB86b-vdW": -1.6}}}, "the lowest form, in r²SCAN": {"form": "The guest is on a site of Os, 0.11 Å from its centre. Empty site: Os (3.1 Å from the guest).", "guest's nearest atoms' distances, Å": {"Al": [2.73, 2.73, 2.73, 2.73, 2.83, 2.83, 2.83, 2.83], "Os": [2.85, 2.92, 2.92, 2.92, 2.93]}, "guest's Bader charge, e": -0.42, "guest's Bader volume, Å³": 20.7, "guest's moment, μB": 0.0, "relaxation volume, Å³": 7.4, "atoms around the guest (x y z from it, Å)": "Al 1.61 1.61 -1.50; Al -1.61 -1.61 -1.50; Al -1.61 1.61 -1.50; Al 1.61 -1.61 -1.50; Al 1.60 -1.60 1.70; Al 1.60 1.60 1.70; Al -1.60 1.60 1.70; Al -1.60 -1.60 1.70; Os 0.00 0.00 -2.85; Os 0.00 2.92 0.12; Os -2.92 0.00 0.12; Os 2.92 0.00 0.12; Os 0.00 -2.92 0.12"}, "the highest saddle, in r²SCAN": {"on a hop in which": "an atom of Os moves 3.03 Å", "that atom's nearest atoms' distances, Å": {"Al": [2.4, 2.4, 2.41, 2.41]}, "guest's nearest atoms' distances, Å": {"Al": [2.75, 2.75, 2.76, 2.76, 2.77, 2.77, 2.79, 2.79], "Os": [2.88, 2.89, 2.91, 2.98, 2.98, 3.4]}, "guest's Bader charge, e": -0.34, "guest's Bader volume, Å³": 19.8, "guest's moment, μB": 0.0, "relaxation volume, Å³": 10.6, "atoms around the guest (x y z from it, Å)": "Al -1.54 1.63 1.59; Al -1.54 -1.63 1.59; Al -1.57 1.58 -1.63; Al -1.57 -1.59 -1.63; Al 1.45 1.77 1.57; Al 1.45 -1.77 1.57; Al 1.67 1.59 -1.57; Al 1.67 -1.59 -1.57; Os -2.88 0.00 0.01; Os 0.08 0.00 2.89; Os 0.10 0.00 -2.91; Os 0.03 2.98 -0.06; Os 0.03 -2.98 -0.06; Os 3.09 0.00 1.43"}, "path": {"about": "Energies here are r²SCAN's with the quicker settings, over form A, which is the lowest with the final ones. These hops can be repeated without end, and each round advances the guest by 2.12 Å along [1 1 0] on average.", "forms": {"A": {"energy, eV": 0.0, "form": "The guest is on a site of Os, 0.11 Å from its centre. Empty site: Os (3.1 Å from the guest)."}, "B": {"energy, eV": 0.28, "form": "The guest is on a site of Os, 0.01 Å from its centre. Empty site: Os (4.2 Å from the guest)."}, "C": {"energy, eV": 0.57, "form": "The guest is on a site of Al, 0.21 Å from its centre. Empty or shared site: Os (2.4 Å from the guest). An atom of Al (2.8 Å from the guest) stands on a site of Os."}}, "hops": [{"from": "A", "to": "B", "in which": "an atom of Os moves 3.03 Å", "top, eV": 3.24}, {"from": "B", "to": "C", "in which": "an atom of Al moves 2.59 Å and the guest moves 2.38 Å", "top, eV": 1.82}, {"from": "C", "to": "C", "in which": "an atom of Al moves 2.62 Å and an atom of Al moves 2.62 Å", "top, eV": 2.56}, {"from": "C", "to": "B", "in which": "an atom of Al moves 2.59 Å and the guest moves 2.38 Å", "top, eV": 1.82}, {"from": "B", "to": "A", "in which": "an atom of Os moves 3.03 Å", "top, eV": 3.24}]}, "notes_on_the_results": {"doubts": ["A host atom's hop limits the path, and atoms can take wrong sites well under its top. Cycles with two host atoms on wrong sites weren't tried, so the barrier is an upper bound."]}, "run_times": ["r²SCAN relaxation of the perfect supercell, in our DFT code (108 atoms): 31 s on 16 vCPUs (AMD EPYC).", "r²SCAN single points at the full cutoff, on the fine mesh with a search for lower electronic states, and on the coarse mesh, in our DFT code, 6 runs (107 to 108 atoms): 35 to 53 s each on one H100.", "single points in PBEsol, RPBE, optB86b-vdW, in our DFT code, 4 runs (107 to 108 atoms): 11 to 21 s each on one H100.", "relaxations of a reference crystal or molecule in each functional, in our DFT code, 8 runs (1 to 4 atoms): 6 to 42 s each on 8 vCPUs (AMD EPYC).", "a search for forms and paths with the learned potential PET-MAD-S 1.6, which only proposes structures (107 atoms): 683 s on 8 vCPUs (AMD EPYC).", "a stretch of the search for the lowest path, which is many r²SCAN relaxations and elastic bands, in our DFT code (107 atoms): 99 s on one H100.", "a search for single sites' forms with the learned potential PET-MAD-S 1.6, which only proposes structures, 2 runs (107 to 108 atoms): 43 to 306 s each on 4 vCPUs (Intel Xeon).", "r²SCAN relaxations of one site, in our DFT code, 2 runs (107 to 108 atoms): 28 to 61 s each on 8 vCPUs (AMD EPYC, AMD EPYC 9755)."]}